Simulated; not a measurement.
{"formula": "Na2CoGeO4", "space_group": "Pc", "property": "magnetic ordering temperature, exchange couplings and magnons", "method": {"name": "r²SCAN+U (U = 2.3 eV on Co) fit to collinear orders' energies, with a classical Monte Carlo", "program": "The DFT code and UppASD 6.0.2", "known_error": "On oxides and fluorides with a U it was mostly too low, and came within a quarter of the measured ordering temperature for 7 of 9 in our first test but only 1 of 11 in a second, where it gave 0.1 to 2 times the measured one, and it was far too high for a ferromagnetic iodide."}, "notes": ["These values belong to the calculated collinear order, which may well not be the real one, and another order would have others.", "The couplings are from the energies of collinear orders, with the relaxed crystal held. 17 runs were made, in cells of up to 32 atoms. The k-meshes have 24 to 48 points.", "The Curie–Weiss temperature is much rougher than an ordering temperature, and can have the wrong sign where couplings compete.", "A coupling's neighbours are the number of such pairs that an atom of its first site has, on average.", "With the same couplings, quantum spins S would have mean-field and Curie–Weiss temperatures (S + 1)/S times as large as these classical ones.", "With a U the couplings and magnons may still be too strong. Classical spins order too low, which can hide that in the temperature.", "The remaining notes are on the crystal's structure and ground state.", "In our tests on oxides, the gap in r²SCAN with a U missed measured ones by 0.5 eV on average, and was about as often too wide as too narrow.", "r²SCAN+U can choose the wrong magnetic order, or give one to a crystal that really has none."], "caution": "The crystal's structure or ground state is in some doubt; see the notes after the results.", "values": {"curie_temperature_K": 1.2, "mean_field_temperature_K": 2.2, "curie_weiss_temperature_K": 2.2, "model_keeps_the_order": true, "magnon_bandwidth_meV": 0.93, "spin_wave_stiffness_meV_Å2": 0.58, "exchange_stiffness_pJ_per_m": 0.01, "mean_spins_with_what_they_induce_μB": {"Co": 3.0}, "chief_couplings": [{"pair": "Co–Co", "distance_Å": 4.92, "neighbours": 2, "J_meV": -0.05}, {"pair": "Co–Co", "distance_Å": 4.92, "neighbours": 2, "J_meV": -0.01}, {"pair": "Co–Co", "distance_Å": 5.61, "neighbours": 2, "J_meV": 0.16}, {"pair": "Co–Co", "distance_Å": 5.69, "neighbours": 2, "J_meV": 0.12}, {"pair": "Co–Co", "distance_Å": 5.69, "neighbours": 2, "J_meV": 0.07}, {"pair": "Co–Co", "distance_Å": 7.16, "neighbours": 2, "J_meV": -0.01}]}, "structure": {"cell": {"a": 5.318, "b": 5.614, "c": 8.913, "beta": 126.6}, "sites": [["Na", "2a", 0, 0.1773, 0], ["Na", "2a", 0.2577, 0.3216, 0.7552], ["Co", "2a", 0.7618, 0.3154, 0.2482], ["Ge", "2a", 0.5208, 0.1834, 0.5024], ["O", "2a", 0.1774, 0.2947, 0.2971], ["O", "2a", 0.4613, 0.1194, 0.0269], ["O", "2a", 0.6357, 0.3431, 0.7049], ["O", "2a", 0.825, 0.2059, 0.4776]], "relaxed_in": "r²SCAN+U (U = 2.3 eV on Co)", "starting_structure": "a measured one from the Crystallography Open Database"}, "ground_state": {"method": "r²SCAN+U", "program": "dft", "energy_above_hull_meV_per_atom": 0, "magnetic_order": "ferromagnetic", "kind_of_order_is_decided_in_this_method": false}, "notes_on_the_results": {"notes": ["They are fitted to E = −Σ J e·e over pairs of unit vectors, so a positive J favours parallel spins. There are 7 couplings, out to 7.2 Å, which take in those of longer bonds. Of the couplings, 1 is too small to tell from none, and taken as none. The fit misses the energies by 0.00 meV per spin, where those energies span 0.70 meV per spin.", "All of one atom's couplings add up to: Co +0.57 meV.", "In the model this order is stable against every small turn, so no spiral, canting or other order lies lower.", "The magnons are from linear spin-wave theory without anisotropy. Their stiffness is the geometric mean of three principal values that run from 0.08 to 1.7 meV Å².", "The remaining notes are on the crystal's structure and ground state.", "The magnetic order is undecided, since the lowest states are too close to rank with confidence.", "The gap depends on the order: in r²SCAN+U and on the same k-points, another state, with opposed spins and no net moment, has a gap that is 0.16 eV wider."]}, "run_times": {"this_property": ["r²SCAN+U single point, 16 runs (spin-polarised): from 12 s (16 atoms, 48 k-points) to 26 s (32 atoms, 24 k-points) on 16 vCPUs (AMD EPYC), summing to 5.0 min.", "r²SCAN+U single point (16 atoms, 48 k-points, spin-polarised): 27 s on 4 vCPUs (AMD EPYC).", "UppASD, classical Heisenberg Monte Carlo temperature scan with the model's ground state and spin waves (2 spins and 12 couplings per cell, supercells of some thousands of spins): 17 s on 16 vCPUs (AMD EPYC).", "Together these used 87 vCPU-minutes."]}}